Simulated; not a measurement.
{"formula": "Ti2MoGe", "space_group": "P4/mmm", "property": "electric field gradients and quadrupole couplings", "method": {"name": "r²SCAN", "program": "dft", "known_error": "In our tests on 74 crystals, 83 quadrupole couplings of various elements lay typically 10% from the measured ones, and within 25% four times in five, though small ones can be far off."}, "notes": ["The gradients are for atoms at rest. Vzz is the tensor's principal value of largest size. A coupling is the size of eQVzz/h, for the isotope's tabulated quadrupole moment Q (Stone, IAEA, INDC(NDS)-0833, 2021)."], "caution": "Some of these results are doubtful; see the notes after them.", "values": {"sites": {"Ti": {"Vzz_1e21_V_per_m2": -1.47, "asymmetry": 0.0, "Vzz_axis": "along c (towards a neighbouring Ti)", "isotope": "49Ti", "quadrupole_coupling_size_MHz": 8.77, "highest_NQR_line_MHz": 1.88}, "Mo": {"Vzz_1e21_V_per_m2": 8.59, "asymmetry": 0.0, "isotope": "95Mo", "quadrupole_coupling_size_MHz": 4.57, "highest_NQR_line_MHz": 1.37}, "Ge": {"Vzz_1e21_V_per_m2": -3.35, "asymmetry": 0.0, "isotope": "73Ge", "quadrupole_coupling_size_MHz": 15.9, "highest_NQR_line_MHz": 2.64}}}, "structure": {"cell": {"a": 3.293, "c": 5.746}, "sites": [["Ti", "2g", 0, 0, 0.2489], ["Mo", "1c", 0.5, 0.5, 0], ["Ge", "1d", 0.5, 0.5, 0.5]], "relaxed_in": "r²SCAN", "starting_structure": "a calculated one from the Alexandria database"}, "ground_state": {"method": "r²SCAN", "program": "dft", "energy_above_hull_meV_per_atom": 78, "magnetic_order": "none"}, "notes_on_the_results": {"notes": ["At Mo and Ge, a coarser mesh of k-points may change the gradient by up to a quarter, or by 0.04 × 10²¹ V/m² where it is small."]}, "run_times": {"this_property": ["r²SCAN single point with electric field gradients (4 atoms, 16,128 k-points): 14 s on 16 vCPUs (AMD EPYC).", "r²SCAN single point with electric field gradients (4 atoms, 6,300 k-points): 26 s on 4 vCPUs (AMD EPYC).", "Together these used 5.5 vCPU-minutes."]}}